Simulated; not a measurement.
{"formula": "TaSi2", "space_group": "P6_222", "property": "dilute substitutional solute", "of": {"solute": "Zr"}, "method": {"name": "r²SCAN supercell, relaxed in a fixed cell and corrected for its strain", "program": "dft", "known_error": "In pure non-magnetic metals, plain r²SCAN missed 22 measured heats of solution by 0.13 eV on average and up to 0.5, 32 changes of volume by 0.6 Å³ and up to 3.8, with transition metals' the worst, and 18 bindings with a vacancy by 0.07 eV and up to 0.2, and all three heats at saturation were 0.3 to 0.7 eV too high; no compound was checked."}, "notes": ["One atom of Zr took the place of one of Ta or Si in a supercell of 72 atoms that repeats every 9.6 Å, and the atoms were relaxed in the fixed cell. Each of two unlike sites was calculated.", "No site between the atoms was calculated. Each relaxation kept its starting symmetry, so a lower form with less would have been missed. Zero-point motion and the entropy of vibrations are left out.", "The values leave out spin–orbit coupling."], "structure": {"cell": {"a": 4.78, "c": 6.555}, "sites": [["Ta", "3c", 0.5, 0, 0], ["Si", "6i", 0.1583, 0.3166, 0]], "relaxed_in": "r²SCAN", "starting_structure": "a calculated one from the Materials Project"}, "values": {"replaces": "Ta", "heat_of_solution_from_its_element_eV": -1.46, "chemical_potential_of_the_replaced_atom_for_that_heat_from_its_element_eV": -1.38, "heat_of_solution_at_saturation_eV": 0.52, "change_of_volume_Å3_per_solute_atom": 5.5, "strongest_binding_with_a_neighbouring_vacancy_eV": 0.01, "that_vacancy_is_of": "Si"}, "ground_state": {"method": "r²SCAN", "program": "dft", "energy_above_hull_meV_per_atom": 0, "magnetic_order": "none"}, "notes_on_the_results": {"notes": ["Its heat of solution on Ta is −1.46 eV, counted from ω-Zr (space group P6/mmm, lower in r²SCAN than its usual form), so dissolving it gives off heat. That is for the growth of the host that favours the solute most, with a chemical potential, counted from the element at 0 K, of −1.38 eV for Ta, in equilibrium with elemental Si. It would be 1.81 eV on Si, in the growth that favours each. So those differences aren't site preferences. In a growth in which the host is poorest in Ta, the Zr prefers the site of Ta to that of Si by 3.49 eV. In a growth in which the host is poorest in Si, the Zr prefers the site of Ta to that of Si by 2.82 eV. At saturation the heat on Ta is 0.52 eV, with chemical potentials, counted from the elements at 0 K, of −1.95 eV for Zr and −1.36 eV for Ta, in equilibrium with solid ZrSi₂ from the Materials Project. The higher that is, the less dissolves.", "Relaxing moves the nearest atoms: 10 Si by 0.03 Å outwards on average. By the cell's stress and the host's bulk modulus, each atom of Zr would swell the crystal by 5.5 Å³, or 38% of a mean atom's volume. For the fixed cell's strain, 0.01 eV has been taken off its energy there. The Zr has next to no moment.", "Its binding energy with a vacancy of Si at 2.60 Å is 0.01 eV, which is too little to tell from none. There the Zr, which is on Ta, moves 0.06 Å towards the empty site. With other neighbours it is −0.06 eV for Si at 2.73 Å, −0.07 eV for Si at 2.83 Å and −0.23 eV for Ta at 3.24 Å. Each is counted from the solute and the vacancy in cells of their own, with every cell corrected for its strain. A lone vacancy takes 2.02 eV on Si and 2.12 eV on Ta, in the growth for which the heat of solution is given."]}, "run_times": {"this_property": ["Choice of a supercell: 3 s on 16 vCPUs (AMD EPYC).", "r²SCAN single point, 3 runs (9 atoms, 1,440 k-points): 17 to 19 s each on 4 vCPUs (AMD EPYC), summing to 53 s.", "r²SCAN single point, 20 runs: from 56 s (72 atoms, 18 k-points, spin-polarised) to 5.9 min (71 atoms, 180 k-points) on 16 vCPUs (AMD EPYC), summing to 48 min.", "r²SCAN relaxation in a fixed cell, 16 runs (18 k-points): from 36 s (72 atoms, 4 steps) to 88 s (71 atoms, 6 steps) on 16 vCPUs (AMD EPYC), summing to 15 min.", "Together these used 17 vCPU-hours.", "Its runs, timed or not, include those on the perfect crystal, but not any shared ones behind its elements' energies and its competing phases."]}}